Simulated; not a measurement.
{"formula": "LiFeAsO4", "space_group": "Pnma", "property": "magnetic ground state among collinear orders", "method": {"name": "r²SCAN+U (U = 2.5 eV on Fe)", "program": "dft", "known_error": "On oxides and halides with a U in our tests, it told rightly whether a magnet has a net moment or is an antiferromagnet in 158 of 184, missed measured ordered moments by 0.3 μB on average, and gave an order to 10 of 11 that really have none. Its competing phases and elements may have used one too. Put on one zero, their energies agreed within 0.13 meV per atom in nine of ten, but about one magnetic run in fifty ended in another state."}, "notes": ["The moments are spins alone, and a site's is that within a sphere whose radius is about 0.4 of its atom's shortest bond.", "In our tests on oxides, the gap in r²SCAN with a U missed measured ones by 0.5 eV on average, and was about as often too wide as too narrow."], "caution": "Some of these results are doubtful; see the notes after them.", "values": {"magnetic_order": "antiferromagnetic", "kind_of_order_is_decided_in_this_method": true, "net_moment_μB_per_formula_unit": 0.0, "site_moments_μB": {"Fe": [3.45, -3.45]}, "list_of_orders": [{"order": "the ground state's order (spins opposed in all of the Fe–Fe pairs at 3.94 Å, all at 5.61 Å and none at 5.76 Å)", "energy_meV_per_magnetic_atom": -14.1}, {"order": "spins opposed in all of the Fe–Fe pairs at 3.94 Å, none at 5.61 Å and all at 5.76 Å", "energy_meV_per_magnetic_atom": -11.6}, {"order": "spins opposed in half of the Fe–Fe pairs at 3.94 Å, half at 5.61 Å and none at 5.76 Å", "energy_meV_per_magnetic_atom": -8.9}, {"order": "spins opposed in half of the Fe–Fe pairs at 3.94 Å, half at 5.61 Å and half at 5.76 Å", "energy_meV_per_magnetic_atom": -8.9}, {"order": "parallel spins", "energy_meV_per_magnetic_atom": 0}]}, "structure": {"cell": {"a": 10.591, "b": 6.082, "c": 4.872}, "sites": [["Li", "4a", 0, 0, 0], ["Fe", "4c", 0.2223, 0.25, 0.4836], ["As", "4c", 0.4069, 0.25, 0.9327], ["O", "4c", 0.0521, 0.25, 0.7124], ["O", "4c", 0.407, 0.25, 0.2767], ["O", "8d", 0.1692, 0.5335, 0.2823]], "relaxed_in": "r²SCAN+U (U = 2.5 eV on Fe)", "starting_structure": "a calculated one from the Materials Project"}, "ground_state": {"method": "r²SCAN+U", "program": "dft", "energy_above_hull_meV_per_atom": 7}, "notes_on_the_results": {"notes": ["By their coarse meshes of k-points, the list's energies can be several meV off.", "Spins are opposed in all of the Fe–Fe pairs at 3.94 Å and in none at 4.87 Å. The spins form alternating (010) layers, 3.0 Å apart.", "This is the lowest state found from 15 collinear starts. The list's distances and energies, per Fe, are from rougher runs with fewer k-points, on the structure relaxed from parallel spins. With the full k-points, and relaxed only where that promised a gain, this state lies 14.1 meV per Fe below parallel spins. Relaxing this order promised next to no gain, so its structure is the one to which the parallel start relaxed. The list leaves out further states, from −8.8 up.", "The electrons with a U may settle in several states, and this is the lowest that a search found in this cell."]}}